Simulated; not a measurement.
{"formula": "LaNiO2", "space_group": "P4/mmm", "property": "the elastic constants, and the bulk, shear and Young's moduli", "method": {"name": "small strains, starting from the crystal as relaxed in rVV10", "program": "VASP 6.6.1", "run_in": "rVV10", "as_run": ["VASP strained the relaxed crystal, in rVV10."], "in_general": "The cell is strained slightly along each independent direction, its atoms are relaxed, and the elastic constants are read from the stresses, in the ground state's own method and magnetic order. The moduli are Hill's means for a dense polycrystal at 0 K. They say how a perfect crystal gives at first, and nothing of when it yields or breaks. Our DFT code, VASP or ABINIT gives the forces and stresses, and our own scripts fit the constants to them. Outside our DFT code they also relax the atoms, and they correct VASP's stress for its cutoff.", "caveats": ["The ground state's runs didn't search the filling of the open d or f shell, so a state of lower energy, perhaps with a gap, may have been missed."]}, "notes": ["VASP strained the relaxed crystal, in rVV10."], "values": {"bulk_modulus_in_GPa": 147, "shear_modulus_in_GPa": 62, "Young's_modulus_in_GPa": 164}, "structure": {"cell": {"a": 3.994, "c": 3.4}, "sites": [["La", "1a", 0, 0, 0], ["Ni", "1d", 0.5, 0.5, 0.5], ["O", "2e", 0, 0.5, 0.5]], "relaxed_in": "rVV10", "starting_structure": "a calculated one from the Materials Project"}, "notes_on_the_results": {"notes": ["Elastic constants in GPa (atoms relaxed under strains of about 2%, x along a and y in the plane of a and b): C₁₁ = 283, C₁₂ = 131, C₁₃ = 69.1, C₃₃ = 238, C₄₄ = 40.1, C₆₆ = 76.0.", "A polycrystal, by Hill's mean: bulk modulus 147 GPa, shear modulus 62.5 GPa, Young's modulus 164 GPa, Poisson's ratio 0.31."]}, "run_times": {"this_calculation": ["The learned potential PET-OMat, finite-difference Hessian to precondition DFT's relaxation, 5 runs (8 atoms): 1 s each on 4 vCPUs (AMD EPYC), summing to 5 s.", "VASP, rVV10 relaxation in a fixed cell for the elastic constants, 5 runs (8 atoms, 13×13×13 k-mesh, spin-polarised, 1 step): 17 to 76 min each on 16 vCPUs (AMD EPYC), summing to 3.4 h.", "Together these used 54 vCPU-hours."]}}